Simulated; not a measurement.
{"formula": "HfS3", "space_group": "Cmcm", "property": "point defect", "of": {"defect": "P on S's site", "site": ["S", "8g", 0.2042, 0.9111, 0.25]}, "method": {"name": "DD-RSH-CAM supercell at one k-point, with the atoms held where r²SCAN+rVV10 left them after a search in PBEsol, and corrected for its size", "program": "VASP 6.6.1, with our DFT code for the band gap and the permittivities, and pydefect 0.10.1 for the correction", "known_error": "Four deep acceptors' levels were 0.4 to 1.2 eV deeper than measured."}, "notes": ["Charges from +3 to −1 were calculated, in a supercell of 48 atoms whose images lie 10.1 Å apart. There, at one mean-value k-point, away from Γ, VASP relaxed 19 defect structures with PBEsol, and then, with r²SCAN+rVV10, the best at each charge that the defect held. A relaxation stops, often at its first step in the second functional, once it is predicted to gain under 4 meV more in the first or 8 meV in the second, and that gain is counted. One that runs out of steps may have up to 50 meV left. The size correction (after Kumagai and Oba) uses a static permittivity of 5.5 to 14.3 by axis. Of two sites it is on the one that is lowest at a charge of −1, by 0.77 eV in PBEsol. Its other charges were started only there, and on another site its levels may differ.", "Only the nearest neighbours are listed, so longer bonds may be left out.", "The remaining notes are on the crystal's structure and ground state.", "The gap in r²SCAN+rVV10 is typically 20 to 30% too narrow, by our tests."], "caution": "The crystal's structure or ground state is in some doubt; see the notes after the results.", "values": {"host_band_gap_eV": 2.1, "stable_charges": [3, 1, 0, -1], "transition_levels": [{"charges": "+3/+1", "above_valence_band_eV": 0.48, "below_conduction_band_eV": 1.62}, {"charges": "+1/0", "above_valence_band_eV": 0.97, "below_conduction_band_eV": 1.13}, {"charges": "0/-1", "above_valence_band_eV": 1.36, "below_conduction_band_eV": 0.74}]}, "structure": {"cell": {"a": 5.1, "b": 18.193, "c": 3.596}, "sites": [["Hf", "4c", 0, 0.1742, 0.25], ["S", "4c", 0, 0.7239, 0.25], ["S", "8g", 0.2042, 0.9111, 0.25]], "relaxed_in": "r²SCAN+rVV10", "starting_structure": "a calculated one from the Alexandria database"}, "ground_state": {"method": "r²SCAN+rVV10", "program": "our DFT code", "energy_above_hull_meV_per_atom": 8, "magnetic_order": "none"}, "notes_on_the_results": {"notes": ["VASP then ran DD-RSH-CAM on five of the defect's structures and on the perfect cell, with the atoms held. Those are the states that were stable in r²SCAN or might become so, and the hybrid hasn't tested any other charge. The valence-band top is the perfect cell's highest level, moved by r²SCAN's step from its k-point to the true top, and the gap of 2.1 eV is DD-RSH-CAM's by our DFT code. These values leave out spin–orbit coupling, which hardly changes the ground state's gap. DD-RSH-CAM's share of exact exchange falls from 100% at short range to 15% at long range, which is the inverse of the crystal's electronic permittivity, and is half way between at 0.4 Å. Where a band edge is made of d levels whose shell isn't full, DD-RSH-CAM's gap can be far too wide: by 1 to 3 eV in the monoxides from MnO to NiO (Liu et al., 2020, J. Phys.: Condens. Matter 32, 015502). In our tests it is 0.7 eV too wide in TiO₂, whose shell is empty, and in LiCoO₂, whose cobalt has no moment, it is 6.5 eV where HSE06 gives 4.2.", "As the Fermi level rises through the gap, the defect's charge goes from +3 to +1, then 0, then −1. (+3/+1) lies 0.48 eV above the valence-band top and 1.62 eV below the conduction-band bottom. It takes more than one electron at once (negative U), and there the charge +2 lies 0.12 eV higher. (+1/0) lies 0.97 eV above the valence-band top and 1.13 eV below the conduction-band bottom. (0/−1) lies 1.36 eV above the valence-band top and 0.74 eV below the conduction-band bottom.", "Counting from the valence-band top, the study from r²SCAN+rVV10's energies, in HSE06's gap of 1.8 eV, has (+3/+1) at 0.21 eV; (+1/0) at 0.67 eV; (0/−1) at 1.13 eV. That puts (+3/+1) 1.58 eV, (+1/0) 1.12 eV and (0/−1) 0.66 eV below HSE06's conduction-band bottom.", "At a charge of −1, it has 1 S at 2.16 Å and 2 Hf at 2.55 Å, where S had 1 S at 2.08 Å and 2 Hf at 2.59 Å. At a charge of 0, with one unpaired electron and 46% of the atoms' spin on one P, it has 1 S at 2.09 Å, where S had 1 S at 2.08 Å. At a charge of +1, it has 2 S at 2.10 to 2.17 Å, where S had 1 S at 2.08 Å, and lies 0.8 Å off the site, and one S atom has moved 0.8 Å towards the defect's site. At a charge of +3, it has 3 S at 2.08 to 2.21 Å, where S had 1 S at 2.08 Å, and lies 1.4 Å off the site, and 2 S atoms have moved 0.5 to 0.7 Å towards the defect's site.", "The remaining notes are on the crystal's structure and ground state.", "The crystal lies 8 meV per atom above another structure of this formula, one from the Materials Project in space group P2_1/m."]}, "run_times": {"this_property": ["Our DFT code, r²SCAN DFPT permittivity and Born charges with their ground state (8 atoms, 140 k-points, 480-point k-mesh for the density and further k-points of its own for the field's response): 40 s on 16 vCPUs (AMD EPYC).", "Our DFT code, RPA@r²SCAN dielectric matrix at one q-point with its ground state (8 atoms, 9 k-points, 696 empty bands, 150 eV screening cutoff): 13 s on 16 vCPUs (AMD EPYC).", "Our DFT code, DD-RSH-CAM single point (8 atoms, 96 k-points): 52 s on 16 vCPUs (AMD EPYC).", "Our DFT code, DD-RSH-CAM's screened stand-in single point with band energies (8 atoms, 96 k-points, bands at 1 k-point): 61 s on 16 vCPUs (AMD EPYC).", "Our DFT code, r²SCAN single point, 2 runs (8 atoms): 8 s (60 k-points) and 10 s (224 k-points) on 4 vCPUs (AMD EPYC).", "Our DFT code, r²SCAN single point with band energies, 2 runs (8 atoms, 60 k-points): 6 s (bands at 4 k-points) and 10 s (bands at 68 k-points) on 4 vCPUs (AMD EPYC).", "Our DFT code, HSE06 single point with band energies (8 atoms, 96 k-points, bands at 1 k-point): 47 s on 16 vCPUs (AMD EPYC).", "Our DFT code, r²SCAN single point with band energies (8 atoms, 140 k-points, bands at 4 k-points): 5 s on 4 vCPUs (AMD EPYC).", "Our DFT code, r²SCAN DFPT Γ-point phonons, permittivity and Born charges with their ground state (8 atoms, 140 k-points, 480-point k-mesh for the density and further k-points of its own for the field's response): 55 s on 16 vCPUs (AMD EPYC).", "pydefect, finite-size charge corrections, 25 runs: 2 to 3 s each on 4 vCPUs (AMD EPYC), summing to 59 s.", "Its runs, timed or not, include those on the perfect crystal, and the semilocal search for the defect's structures."]}}